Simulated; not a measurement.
{"formula": "NiRh4Ge2", "space_group": "R-3m", "property": "band gap", "method": {"name": "HSE06, without phonons or spin–orbit coupling", "program": "dft", "known_error": "In our tests HSE06 closed several narrow gaps, of up to 0.3 eV, and an optical one of 0.75 eV. A zero can also be false where the real crystal has a lower symmetry."}, "notes": ["The remaining notes are on the crystal's structure and ground state.", "r²SCAN can give a metal moments that are too large, or that the real one lacks, and can choose the wrong order."], "values": {"band_gap_eV": 0.0}, "structure": {"cell": {"a": 4.116, "c": 20.219}, "sites": [["Ni", "3a", 0, 0, 0], ["Rh", "6c", 0, 0, 0.1244], ["Rh", "6c", 0, 0, 0.3735], ["Ge", "6c", 0, 0, 0.2463]], "relaxed_in": "r²SCAN", "starting_structure": "a calculated one from the Alexandria database"}, "ground_state": {"method": "r²SCAN", "program": "dft", "energy_above_hull_meV_per_atom": 5, "band_gap_eV": 0.0, "magnetic_order": "ferromagnetic"}, "notes_on_the_results": {"notes": ["Neither spin has a gap at the Fermi level in HSE06."]}, "run_times": {"this_property": ["HSE06 single point with band energies (7 atoms, 196 k-points, bands at 11 k-points, spin-polarised): 7.1 min on 16 vCPUs (AMD EPYC).", "HSE06 single point (7 atoms, 196 k-points, spin-polarised): 2.0 min on 16 vCPUs (AMD EPYC).", "Together these used 2.4 vCPU-hours."]}}